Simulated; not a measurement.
{"formula": "CoAuSe2", "space_group": "R-3m", "property": "electric field gradients and quadrupole couplings", "method": {"name": "r²SCAN", "program": "dft", "known_error": "These runs use's own PAW data, which differ from the ground state's."}, "notes": ["The gradients are for atoms at rest. Vzz is the tensor's principal value of largest size. A coupling is the size of eQVzz/h, for the isotope's tabulated quadrupole moment Q (Stone, IAEA, INDC(NDS)-0833, 2021).", "Spin–orbit coupling is left out, which can move the gradients at and beside Au. In our tests it moved some heavy elements' by next to nothing, and Bi's in Bi₂Se₃ by over half."], "caution": "Some of these results are doubtful; see the notes after them.", "structure": {"cell": {"a": 3.539, "c": 21.808}, "sites": [["Co", "3a", 0, 0, 0], ["Au", "3b", 0, 0, 0.5], ["Se", "6c", 0, 0, 0.3885]], "relaxed_in": "r²SCAN", "starting_structure": "a calculated one, made by putting other elements into a structure from the Materials Project or the Crystallography Open Database and relaxing it with the learned potential PET-OMat"}, "values": {"sites": {"Co": {"Vzz_1e21_V_per_m2": 4.23, "asymmetry": 0.0, "isotope": "59Co", "quadrupole_coupling_size_MHz": 42.9, "highest_NQR_line_MHz": 9.2}, "Au": {"Vzz_1e21_V_per_m2": -40.4, "asymmetry": 0.0, "Vzz_axis": "along c (towards a neighbouring Se)", "isotope": "197Au", "quadrupole_coupling_size_MHz": 535, "highest_NQR_line_MHz": 267}, "Se": {"Vzz_1e21_V_per_m2": 10.0, "asymmetry": 0.0}}}, "ground_state": {"method": "r²SCAN", "program": "dft", "energy_above_hull_meV_per_atom": 0, "magnetic_order": "none"}, "notes_on_the_results": {"notes": ["By Löwdin's projections in the DFT code, Au's d orbitals hold 9.71 electrons, and dxy + dx²−y² − (dxz + dyz)/2 − dz² is +0.21, with z along the axis of Vzz. These counts move charge from anions to cations, so they compare only between sites with like neighbours, and to about 0.03 electron. A positive imbalance makes Vzz more positive, but uneven p orbitals, which aren't counted, often outweigh it.", "The gradient at Au is less sure than the known error says. Those of linear gold(I) were 11 to 38% too small, and those of square-planar gold(III) up to 1.9 mm/s off, most of all where the measured one is near zero.", "At Co and Se, a coarser mesh of k-points may change the gradient by up to a quarter, or by 0.04 × 10²¹ V/m² where it is small.", "The remaining notes are on the crystal's structure and ground state.", "The ground state's bands, in r²SCAN, touch or overlap only slightly, and that functional can close a real gap.", "Spin–orbit coupling takes the ground state's density of states at the Fermi level from 0.05 to 0.08 per eV per atom."]}, "run_times": {"this_property": ["r²SCAN single point with electric field gradients (4 atoms, 16,384 k-points): 3.2 min on 4 vCPUs (Intel Xeon).", "r²SCAN single point with electric field gradients on a coarser k-mesh as a check (4 atoms, 6,125 k-points): 82 s on 4 vCPUs (Intel Xeon).", "r²SCAN single point (4 atoms, 2,700 k-points): 23 s on 4 vCPUs (AMD EPYC).", "Together these used 20 vCPU-minutes."]}}